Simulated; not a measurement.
{"formula": "Ca2PoF2", "space_group": "I4/mmm", "property": "electric field gradients and quadrupole couplings", "method": {"name": "r²SCAN", "program": "dft", "known_error": "In our tests on 74 crystals, 83 quadrupole couplings of various elements lay typically 10% from the measured ones, and within 25% four times in five, though small ones can be far off."}, "notes": ["The gradients are for atoms at rest. Vzz is the tensor's principal value of largest size. A coupling is the size of eQVzz/h, for the isotope's tabulated quadrupole moment Q (Stone, IAEA, INDC(NDS)-0833, 2021).", "Spin–orbit coupling is left out, which can move the gradients at and beside Po. In our tests it moved some heavy elements' by next to nothing, and Bi's in Bi₂Se₃ by over half.", "We haven't compared a gradient at Po with measurement, so the known error doesn't cover it.", "The remaining notes are on the crystal's structure and ground state.", "Nearly all the compounds of Po from which the hull is built are copies of like elements' compounds, so a missing competing phase is likelier than usual.", "Without spin–orbit coupling, the gap in r²SCAN of a compound of Pb, Bi or Po can be far wider than the real one, as it is in PbTe and Bi₂Te₃.", "With spin–orbit coupling a gap in r²SCAN is usually too narrow, so it needn't be nearer the real one than the gap without."], "structure": {"cell": {"a": 4.02, "c": 12.569}, "sites": [["Ca", "4e", 0, 0, 0.3479], ["Po", "2a", 0, 0, 0], ["F", "4d", 0, 0.5, 0.25]], "relaxed_in": "r²SCAN", "starting_structure": "a guess, made by putting other elements into another crystal's structure, with its cell estimated from like compounds, by learned potentials and a fit to DFT's volumes"}, "values": {"sites": {"Ca": {"Vzz_1e21_V_per_m2": 1.18, "asymmetry": 0.0, "Vzz_axis": "along c", "isotope": "43Ca", "quadrupole_coupling_size_MHz": 1.16, "highest_NQR_line_MHz": 0.25}, "Po": {"Vzz_1e21_V_per_m2": 1.99, "asymmetry": 0.0}, "F": {"Vzz_1e21_V_per_m2": -0.24, "asymmetry": 0.0}}}, "ground_state": {"method": "r²SCAN", "program": "dft", "energy_above_hull_meV_per_atom": 41, "magnetic_order": "none"}, "run_times": {"this_property": ["r²SCAN single point with electric field gradients (5 atoms, 400 k-points): 11 s on 4 vCPUs (Intel Xeon)."]}}